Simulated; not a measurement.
{"formula": "Na3BiO4", "space_group": "P2/c", "property": "large polarons", "method": {"name": "r²SCAN, by Fröhlich's model and Feynman's solution of it, from the band masses, the Born charges and the vibrations at Γ", "program": "dft", "known_error": "In our tests on six simple semiconductors and halides, the electrons' coupling lay within 20% of the value that follows from measurements in five (listed by Devreese, arXiv:cond-mat/0004497) and was half of it in CuCl (whose measured phonon we took from memory), and holes, edges of d or f bands and compounds of Pb, Bi or Po weren't tested."}, "notes": ["Spin–orbit coupling is left out. Where an edge is made of the levels of Bi, other than s levels, it can change that carrier's mass severalfold, and the other values change with the mass.", "Masses are in electron masses, at the polar phonons' energy from each band edge, and α is the Fröhlich coupling. The model leaves out short-range forces, which can trap a carrier whatever its α.", "Here k is in the reciprocal vectors of the cell that is given.", "The remaining notes are on the crystal's structure and ground state.", "The gap in r²SCAN is typically 20 to 30% too narrow, by our tests."], "caution": "Some of these results are doubtful; see the notes after them.", "structure": {"cell": {"a": 5.839, "b": 6.676, "c": 5.652, "beta": 109.81}, "sites": [["Na", "2e", 0, 0.1023, 0.25], ["Na", "2e", 0, 0.6292, 0.25], ["Na", "2f", 0.5, 0.8816, 0.25], ["Bi", "2f", 0.5, 0.363, 0.25], ["O", "4g", 0.2646, 0.1538, 0.0315], ["O", "4g", 0.2913, 0.3989, 0.5012]], "relaxed_in": "r²SCAN", "starting_structure": "a measured one from the Crystallography Open Database"}, "values": {"electron_frohlich_coupling": 1.99, "electron_polaron_binding_meV": 103, "electron_polaron_mass_m_e": 0.61, "hole_frohlich_coupling": null, "hole_polaron_binding_meV": null, "hole_polaron_mass_m_e": null, "mean_longitudinal_polar_phonon_meV": 51}, "ground_state": {"method": "r²SCAN", "program": "dft", "energy_above_hull_meV_per_atom": 0, "magnetic_order": "none"}, "notes_on_the_results": {"notes": ["ε∞ is 3.64 and ε₀ is 10.8, and 1/ε∞ − 1/ε₀, as a mean over directions, is 0.182. The longitudinal polar modes that screen most lie between 18 and 73 meV. One mean stands for them only roughly.", "Electrons, at Γ: the conductivity mass is 0.42, and α uses ⟨√m⟩² = 0.42. Summed over the polar modes, α is 1.99, and with a mean phonon of 51 meV the length √(ħ/2mω) is 13.4 Å. The polaron is bound by 103 meV, and its mass is 0.61.", "Holes, at the zone-boundary point k = (0, 0.5, 0): the conductivity mass is 3.5, and α uses ⟨√m⟩² = 5.5. Summed over the polar modes, α is 7.12, and with a mean phonon of 51 meV the length √(ħ/2mω) is 3.7 Å. The polaron is bound by 426 meV, and its mass is 440. With the band's anisotropy, the coupling is taken to add to the polaron's mass as α = 10.21 would in a round band. By direction and band, the masses run from about 1.5 to 20 or more, so one mass stands for them only roughly. The polaron's binding and mass are unsure, since so strongly coupled a carrier may well trap itself and hop, which a large polaron's model doesn't describe. None of these numbers for the holes counts as a value, since in r²SCAN another valley at Γ, or a flat stretch of the band, lies within 0.05 eV of their edge, and the model leaves that out.", "The remaining notes are on the crystal's structure and ground state.", "Learned potentials relaxed some other structures of this formula and put them higher, and DFT didn't calculate them, so one may still be lower."]}, "run_times": {"this_property": ["r²SCAN DFPT Γ-point phonons, permittivity and Born charges with their ground state (16 atoms, 72 k-points, further k-points of its own for the field's response): 52 s on 16 vCPUs (AMD EPYC).", "r²SCAN single point with band energies, 2 runs (16 atoms, 48 k-points, bands at 105 k-points): 8 s each on 16 vCPUs (AMD EPYC).", "r²SCAN single point with band energies, 2 runs (16 atoms, 48 k-points, bands at 5 k-points): 9 to 10 s each on 4 vCPUs (AMD EPYC).", "Together these used 19 vCPU-minutes."]}}